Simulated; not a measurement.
{"formula": "Cu2HgSnTe2Se2", "space_group": "C2", "property": "band gap", "method": {"name": "HSE06, without phonons or spin–orbit coupling, but for the values that name the coupling", "program": "dft", "known_error": "In our tests on 80 compounds of Cu or Ag, HSE06 missed the measured gap by 0.35 eV on average, and was usually too narrow."}, "notes": ["The change that spin–orbit coupling makes to the gap is from HSE06 made self-consistent with it.", "The remaining notes are on the crystal's structure and ground state.", "r²SCAN+rVV10 puts Cu's and Ag's filled d levels too high, so such a compound's gap is typically 0.6 to 1.1 eV too narrow, and can close."], "caution": "Some of these results are doubtful; see the notes after them.", "structure": {"cell": {"a": 13.254, "b": 6.028, "c": 6.018, "beta": 116.4}, "sites": [["Cu", "4c", 0.2499, 0, 0.2766], ["Hg", "2a", 0, 0.4976, 0], ["Sn", "2b", 0, 0.0284, 0.5], ["Te", "4c", 0.1451, 0.7609, 0.8873], ["Se", "4c", 0.14, 0.2514, 0.3918]], "relaxed_in": "r²SCAN+rVV10", "starting_structure": "a calculated one from the Open Quantum Materials Database"}, "values": {"band_gap_eV": 0.37, "gap_type": "direct", "valence_top_at": "Γ", "conduction_bottom_at": "Γ", "least_direct_gap_eV": 0.37, "band_gap_with_spin_orbit_eV": 0.24, "least_direct_gap_with_spin_orbit_eV": 0.24}, "ground_state": {"method": "r²SCAN+rVV10", "program": "dft", "energy_above_hull_meV_per_atom": 23, "band_gap_eV": 0.0, "band_gap_with_spin_orbit_eV": 0.0, "magnetic_order": "none"}, "notes_on_the_results": {"notes": ["In so narrow a gap the coupling may have inverted the bands, which this calculation doesn't check."]}, "run_times": {"this_property": ["HSE06 single point with band energies, 7 runs (8 atoms): from 28 s (42 k-points, bands at 5 k-points) to 67 s (75 k-points, bands at 5 k-points) on 16 vCPUs, summing to 5.1 min.", "HSE06 single point, 2 runs (8 atoms): 49 s (42 k-points) and 69 s (75 k-points) on 16 vCPUs (AMD EPYC).", "HSE06+SOC single point with band energies, 3 runs (8 atoms, 42 k-points): from 2.9 min to 3.9 min (both of those: bands at 5 k-points) on 32 vCPUs (AMD EPYC), summing to 10 min.", "Together these used 7.4 vCPU-hours."]}}